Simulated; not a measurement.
{"formula": "BiMg2VO6", "space_group": "Pnma", "property": "large polarons", "method": {"name": "r²SCAN, by Fröhlich's model and Feynman's solution of it, from the band masses, the Born charges and the vibrations at Γ", "program": "dft", "known_error": "In our tests on six simple semiconductors and halides, the electrons' coupling lay within 20% of the value that follows from measurements in five (listed by Devreese, arXiv:cond-mat/0004497) and was half of it in CuCl (whose measured phonon we took from memory), and holes, edges of d or f bands and compounds of Pb, Bi or Po weren't tested."}, "notes": ["Spin–orbit coupling is left out. Where an edge is made of the levels of Bi, other than s levels, it can change that carrier's mass severalfold, and the other values change with the mass.", "Masses are in electron masses, at the polar phonons' energy from each band edge, and α is the Fröhlich coupling. The model leaves out short-range forces, which can trap a carrier whatever its α.", "Here k is in the reciprocal vectors of the cell that is given.", "The remaining notes are on the crystal's structure and ground state.", "With spin–orbit coupling a gap in r²SCAN is usually too narrow, so it needn't be nearer the real one than the gap without."], "caution": "The crystal's structure or ground state is in some doubt; see the notes after the results.", "values": {"electron_frohlich_coupling": 5.57, "electron_polaron_binding_meV": null, "electron_polaron_mass_m_e": null, "hole_frohlich_coupling": null, "hole_polaron_binding_meV": null, "hole_polaron_mass_m_e": null, "mean_longitudinal_polar_phonon_meV": 51}, "structure": {"cell": {"a": 12.247, "b": 5.451, "c": 7.909}, "sites": [["Bi", "4c", 0.0924, 0.25, 0.0121], ["Mg", "4c", 0.4062, 0.25, 0.1871], ["Mg", "4c", 0.4157, 0.25, 0.8014], ["V", "4c", 0.1985, 0.25, 0.4802], ["O", "4c", 0.2587, 0.25, 0.2888], ["O", "4c", 0.2938, 0.25, 0.6341], ["O", "8d", 0.0069, 0.5028, 0.8298], ["O", "8d", 0.1173, 0.5087, 0.4932]], "relaxed_in": "r²SCAN", "starting_structure": "a calculated one from the Materials Project"}, "ground_state": {"method": "r²SCAN", "program": "dft", "energy_above_hull_meV_per_atom": 4, "magnetic_order": "none"}, "notes_on_the_results": {"notes": ["ε∞ is 3.77 and ε₀ is 12.1, and 1/ε∞ − 1/ε₀, as a mean over directions, is 0.179. The longitudinal polar modes that screen most lie between 12 and 118 meV. One mean stands for them only roughly.", "Electrons, at a point near k = (0, 0, 0.44): the conductivity mass is 2.5, and α uses ⟨√m⟩² = 3.2, over 2 bands. Summed over the polar modes, α is 5.57, and with a mean phonon of 51 meV the length √(ħ/2mω) is 4.9 Å. The polaron is bound by 311 meV, and its mass is 31. With the band's anisotropy, the coupling adds to the polaron's mass, to first order, as α = 8.22 would in a round band. The bands' mixing, which is left out, would make the polaron heavier. By direction and band, the masses run from about 0.99 to 34 or more, so one mass stands for them only roughly. The polaron's binding and mass count as no value, since so strongly coupled a carrier may well trap itself and hop, which a large polaron's model doesn't describe.", "Holes, at a point near k = (0.02, 0.09, 0.49): the conductivity mass is 4.1, and α uses ⟨√m⟩² = 5.0, over 2 bands. Summed over the polar modes, α is 7.06, and with a mean phonon of 51 meV the length √(ħ/2mω) is 3.9 Å. The polaron is bound by 416 meV, and its mass is 85. With the band's anisotropy, the coupling adds to the polaron's mass, to first order, as α = 8.70 would in a round band. The bands' mixing, which is left out, would make the polaron heavier. By direction and band, the masses run from about 1.6 to 12 or more, so one mass stands for them only roughly. The polaron's binding and mass are unsure, since so strongly coupled a carrier may well trap itself and hop, which a large polaron's model doesn't describe. None of these numbers for the holes counts as a value, since in r²SCAN another valley at Γ, or a flat stretch of the band, lies within 0.05 eV of their edge, and the model leaves that out.", "Each band within 0.12 eV of an edge is calculated out to 0.4 Å⁻¹ from it, and interpolated smoothly between the calculated directions. The conductivity mass is from the carriers' mean squared speed in those bands, by Boltzmann's weights. Their kT is set to two fifths of the phonons' energy, so that a parabolic band's current would be carried at that energy.", "For the coupling and the range of masses, a band is taken as a parabola in each direction, which understates α and the polaron's mass where it flattens further out. Where it doesn't reach the phonons' energy, the parabola is fitted where it comes nearest to that, and is rough. In the coupling, a split-off band counts by its Boltzmann factor at 300 K, or is left out if it's over 0.04 eV away and flat in some direction. A polaron's mass is the conductivity mass times the factor that Feynman's whole solution gives for the ellipsoid that best fits its band.", "The remaining notes are on the crystal's structure and ground state.", "The ground state's band edges weren't searched for again with spin–orbit coupling, so its gap with that may be too wide.", "Without spin–orbit coupling, a wide gap in r²SCAN of an oxide of Bi is typically within about 10% of the measured edge of absorption."]}, "run_times": {"this_property": ["r²SCAN DFPT Γ-point phonons, permittivity and Born charges with their ground state (40 atoms, 24 k-points, further k-points of its own for the field's response): 2.2 min on 16 vCPUs (AMD EPYC).", "r²SCAN single point with band energies, 4 runs (40 atoms, 24 k-points): from 9 s (bands at 6 k-points) to 1.7 min (bands at 393 k-points) on 16 vCPUs (AMD EPYC), summing to 2.8 min.", "r²SCAN single point with band energies, 5 runs (40 atoms, 24 k-points): from 19 s (bands at 1 k-point) to 27 s (bands at 4 k-points) on 4 vCPUs (AMD EPYC), summing to 1.9 min.", "Together these used 88 vCPU-minutes."]}}